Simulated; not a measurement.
{"formula": "AuGa2", "space_group": "Fm-3m", "property": "the elastic constants, and the bulk, shear and Young's moduli, in a hybrid", "method": {"name": "small strains in a hybrid, starting from the crystal as relaxed in HSEsol", "program": "dft", "run_in": "HSEsol", "as_run": ["The DFT code strained the relaxed crystal in HSEsol. Its stresses are corrected for a coarse k-mesh by runs of r²SCAN. r²SCAN has next to no gap there, so a second coarse mesh checks that correction."], "in_general": "The crystal is strained slightly along each independent direction, in the hybrid that relaxed it and its own magnetic order. Each cell's atoms are relaxed on a coarse k-mesh, and r²SCAN's change of stress on a fine one corrects for that, except in a magnetic or correlated insulator, or where a strain nearly closes r²SCAN's gap. The moduli are Hill's means at 0 K. The DFT code relaxes the crystal and each strained cell's atoms, and gives the stresses. Our own scripts combine them and fit the constants.", "caveats": ["Those differ slightly, which adds to the error of any difference between the runs, and can by itself fail a check."]}, "values": {"bulk_modulus_in_GPa": 96, "shear_modulus_in_GPa": 27, "Young's_modulus_in_GPa": 73}, "structure": {"cell": {"a": 6.046}, "sites": [["Au", "4a", 0, 0, 0], ["Ga", "8c", 0.25, 0.25, 0.25]], "relaxed_in": "HSEsol", "starting_structure": "a measured one from the Crystallography Open Database"}, "notes_on_the_results": {"notes": ["The DFT code strained the relaxed crystal in HSEsol. Its stresses are corrected for a coarse k-mesh by runs of r²SCAN. r²SCAN has next to no gap there, so a second coarse mesh checks that correction.", "Elastic constants in GPa (atoms relaxed under strains of about 2%): C₁₁ = 116, C₁₂ = 85.2, C₄₄ = 38.0.", "A polycrystal, by Hill's mean: bulk modulus 95.6 GPa, shear modulus 26.5 GPa, Young's modulus 72.9 GPa, Poisson's ratio 0.37.", "With 729 k-points on the coarse mesh in place of 432, the bulk and shear moduli are 94.9 and 25.3 GPa, and single strains' stiffnesses move by up to 9%.", "Held at HSEsol's lattice and not its own, and with its atoms relaxed, r²SCAN gives a bulk modulus of 105 GPa and a shear modulus of 19.1 GPa."], "on_the_method": {"caveats": ["With 729 k-points on the coarse mesh in place of 432, the bulk and shear moduli are 94.9 and 25.3 GPa, and single strains' stiffnesses move by up to 9%."]}}, "run_times": {"this_calculation": ["r²SCAN relaxation in a fixed cell for the elastic constants (3 atoms, 17×17×17 k-mesh, 1 step): 10 s on 4 vCPUs (AMD EPYC).", "r²SCAN relaxation in a fixed cell for the elastic constants, 2 runs (3 atoms, 17×17×17 k-mesh): 26 s (3 steps) and 29 s (4 steps) on 16 vCPUs (AMD EPYC).", "HSEsol relaxation in a fixed cell for the elastic constants, 2 runs (3 atoms, 432 k-points, 4 steps): 3.3 to 3.4 min each on 16 vCPUs (Intel Xeon).", "r²SCAN single point for the elastic constants, 4 runs (3 atoms): from 5 s (432 k-points) to 7 s (9×9×9 k-mesh) on 4 vCPUs (AMD EPYC), summing to 25 s.", "r²SCAN single point for the elastic constants, 2 runs (3 atoms, 17×17×17 k-mesh): 20 to 21 s each on 4 vCPUs (AMD EPYC).", "HSEsol single point for the elastic constants, 2 runs (3 atoms, 9×9×9 k-mesh): 46 to 56 s each on 16 vCPUs.", "Together these used 2.6 vCPU-hours."]}}